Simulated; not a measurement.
{"formula": "Sc3CSb", "space_group": "Pm-3m", "property": "shifts of the vibrations at Γ with pressure", "method": {"name": "harmonic modes at Γ, from force constants by perturbation theory in r²SCAN, in cells with 2% less and more volume, with the shape and atoms relaxed", "program": "The DFT code, with our own scripts for the modes and their slopes", "known_error": "In our only test on a metal, Sb, the slope was nearly twice the measured one, while in 14 insulators without moments, half of 62 measured slopes, all under 10 cm⁻¹ per GPa, were met within 0.4."}, "notes": ["A Grüneisen parameter is −d ln ν/d ln V, and a slope is that times the frequency over the bulk modulus, both at zero pressure and 0 K.", "In our tests, two codes' Grüneisen parameters differed by up to 0.15 for lines above 170 cm⁻¹, and mostly by up to 0.4 for those from 90 to 150, and none under 90 was compared. For a line near 90 cm⁻¹ that pressure softens fast, they were −5.9 and −4.4.", "In our tests on 20 non-magnetic metals in r²SCAN, 1.5 times the k-points along each axis changed the highest line's Grüneisen parameter by 3% or less in 18, and by 10 and 14% in the other two.", "The k-points can move a metal's low modes far: in our tests a denser mesh raised one by half in one metal, and made a large imaginary one real in another.", "The values leave out spin–orbit coupling."], "caution": "Some of these results are doubtful; see the notes after them.", "values": {"highest_mode_slope_cm-1_per_GPa": 8.0, "highest_mode_gruneisen_parameter": 1.68, "least_gruneisen_parameter_of_modes_from_50_cm-1": 0.79, "modes": [{"frequency_cm-1": 134, "symmetry": "T1u", "allowed_in": "infrared", "gruneisen_parameter": 2.4, "slope_cm-1_per_GPa": 3.0, "kinetic_energy_and_motion": "Sb 54%, Sc 45%"}, {"frequency_cm-1": 210, "symmetry": "T2u", "allowed_in": "neither Raman nor infrared", "gruneisen_parameter": 1.42, "slope_cm-1_per_GPa": 2.8, "kinetic_energy_and_motion": "Sc 100%"}, {"frequency_cm-1": 261, "symmetry": "T1u", "allowed_in": "infrared", "gruneisen_parameter": 0.79, "slope_cm-1_per_GPa": 1.9, "kinetic_energy_and_motion": "Sc 89%"}, {"frequency_cm-1": 506, "symmetry": "T1u", "allowed_in": "infrared", "gruneisen_parameter": 1.68, "slope_cm-1_per_GPa": 8.0, "kinetic_energy_and_motion": "C 84%, Sc 16%; stretches Sc–C"}], "bulk_modulus_GPa": 106}, "structure": {"cell": {"a": 4.513}, "sites": [["Sc", "3c", 0, 0.5, 0.5], ["C", "1b", 0.5, 0.5, 0.5], ["Sb", "1a", 0, 0, 0]], "relaxed_in": "r²SCAN", "starting_structure": "a calculated one, made by putting other elements into a structure from the Materials Project or the Crystallography Open Database and relaxing it with the learned potential PET-OMat"}, "ground_state": {"method": "r²SCAN", "program": "dft", "energy_above_hull_meV_per_atom": 0, "magnetic_order": "none"}, "notes_on_the_results": {"notes": ["If it's really a metal, free electrons largely hide the infrared lines.", "Its harmonic spectrum, by frozen waves, has a mode of 47i cm⁻¹ at M, so the crystal may distort at 0 K, and all of this is for the undistorted structure."]}, "run_times": {"this_property": ["r²SCAN relaxation in a fixed cell, 3 runs (5 atoms, 11×11×11 k-mesh, 1 step): 11 to 14 s each on 4 vCPUs (Intel Xeon), summing to 39 s.", "r²SCAN DFPT Γ-point phonons with their ground state, 3 runs (5 atoms, 11×11×11 k-mesh): 1.8 to 3.9 min each on 16 vCPUs (Intel Xeon), summing to 8.6 min.", "Together these used 2.3 vCPU-hours."]}}